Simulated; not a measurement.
{"formula": "BiInSnO6", "space_group": "P4_2nm", "property": "relaxed structure and formation energy", "method": {"name": "r²SCAN", "program": "dft", "known_error": "On oxides and halides in our tests, it missed measured formation enthalpies by 0.07 eV per atom and volumes by 1% on average. Its competing phases and elements may have used one too. Put on one zero, their energies agreed within 0.13 meV per atom in nine of ten, but about one magnetic run in fifty ended in another state."}, "notes": ["A learned potential took the relaxation's first steps, and DFT finished it. No distortion of lower symmetry was looked for, except any that an order of spins or orbitals brings, so the crystal may be unstable against one.", "The values with spin–orbit coupling rest on a further run, with no atom moved. All the others leave it out. In our tests on four compounds of Pb, formation energies lay 0.12 eV per atom below measured enthalpies on average without the coupling, and 0.03 below with it.", "The hull is built from a list of measured and predicted phases of these elements, in the same method. Most of those were relaxed by a learned potential and then loosely by DFT, which in a few left the potential's cell as it was.", "Without spin–orbit coupling, which lowers free atoms of Tl, Pb, Bi and Po, the cohesive energy is too high.", "A label such as O1 counts that element's sites, in the structure's order.", "Our list of phases has no other structure of this formula, so none was compared.", "The gap of an oxide of Zn, Cd, In or tetravalent Sn in r²SCAN is often half the real one."], "caution": "Some of these results are doubtful; see the notes after them.", "structure": {"cell": {"a": 4.859, "c": 9.838}, "sites": [["Bi", "2a", 0, 0, 0], ["In", "2a", 0, 0, 0.3329], ["Sn", "2a", 0, 0, 0.666], ["O", "4c", 0.1889, 0.1889, 0.8306], ["O", "4c", 0.1939, 0.1939, 0.5055], ["O", "4c", 0.1991, 0.1991, 0.1628]], "relaxed_in": "r²SCAN", "before_relaxation": {"source": "a calculated one from the Alexandria database", "space_group": "P4_2nm", "cell": {"a": 4.942, "c": 9.991}, "sites": [["Bi", "2a", 0, 0, 0], ["In", "2a", 0, 0, 0.3329], ["Sn", "2a", 0, 0, 0.666], ["O", "4c", 0.1891, 0.1891, 0.8297], ["O", "4c", 0.192, 0.192, 0.5051], ["O", "4c", 0.1989, 0.1989, 0.164]]}}, "values": {"formation_energy_eV_per_atom": -1.49, "energy_above_hull_meV_per_atom": 26, "cohesive_energy_eV_per_atom": 4.27, "band_gap_eV": 0.31, "gap_is_direct": true, "least_direct_gap_eV": 0.31, "density_g_per_cm3": 7.7, "volume_Å3_per_atom": 12.9, "magnetic_order": "none", "formation_energy_with_spin_orbit_eV_per_atom": -1.434, "band_gap_with_spin_orbit_eV": 0.34, "least_direct_gap_with_spin_orbit_eV": 0.34, "dimensions_of_bonding": 3, "is_polar": true, "nearest_neighbours_Å": {"Sn–O": 2.07, "Bi–O": 2.1, "In–O": 2.14}, "neighbours": {"Bi": "6 O (2 at 2.10 and 4 at 2.11 Å) [BiO₆ octahedron, angles 76 to 102°]", "In": "6 O (2 at 2.14 and 4 at 2.16 Å) [InO₆ octahedron, angles 76 to 103°]", "Sn": "6 O at 2.07 Å [SnO₆ octahedron, angles 77 to 101°]", "O1": "1 Sn at 2.07 Å, 1 Bi at 2.11 Å and 1 In at 2.14 Å", "O2": "1 Sn at 2.07 Å, 1 Bi at 2.10 Å and 1 In at 2.16 Å", "O3": "1 Sn at 2.07 Å, 1 Bi at 2.11 Å and 1 In at 2.16 Å"}, "shortest_distances_of_other_pairs_Å": {"Bi–In": 3.28, "In–Sn": 3.28, "Bi–Sn": 3.29}, "lowest_mixture_of_other_formulas": [{"formula": "Bi2Sn2O7", "space_group": "Cc", "share_of_atoms": 0.611, "formation_energy_eV_per_atom": -1.634, "structure_is_from": "OQMD"}, {"formula": "In2O3", "space_group": "Ia-3", "share_of_atoms": 0.278, "formation_energy_eV_per_atom": -1.851, "structure_is_from": "the Materials Project"}, {"formula": "O2", "space_group": "C2/m", "share_of_atoms": 0.111, "formation_energy_eV_per_atom": -0.028, "structure_is_from": "the Materials Project"}], "energy_above_that_mixture_meV_per_atom": 26}, "notes_on_the_results": {"notes": ["With a gap as narrow as this crystal's, r²SCAN can put the wrong valley lowest, as it does in Ge.", "Through its 6 O, Bi shares edges with 1 In and 1 Sn, and corners with 4 In and 4 Sn. Through its 6 O, In shares edges with 1 Bi and 1 Sn, and corners with 4 Bi and 4 Sn. Through its 6 O, Sn shares edges with 1 Bi and 1 In, and corners with 4 Bi and 4 In.", "The formation energy is relative to rhombohedral Bi, tetragonal In, grey Sn and O₂ molecules.", "No moments survive from a start with parallel spins.", "The band gap is direct, at Γ.", "Spin–orbit coupling changes the gap by at most a third, and on average narrows the direct gaps by under a third of the least one, so the bands are taken not to be inverted by it."]}, "run_times": {"relaxation_and_ground_state": ["The learned potential PET-MAD, first guess at the structure, which DFT may not use (18 atoms): 13 s on 4 vCPUs (AMD EPYC).", "r²SCAN single point, 5 runs (18 atoms): from 11 s (75 k-points, light settings) to 27 s (75 k-points, spin-polarised) on 4 vCPUs (AMD EPYC), summing to 89 s.", "r²SCAN relaxation (18 atoms, 72 k-points, 5 steps): 23 s on 4 vCPUs (AMD EPYC).", "r²SCAN single point with band energies (18 atoms, 100 k-points, bands at 78 k-points): 14 s on 16 vCPUs (AMD EPYC).", "r²SCAN single point with band energies (18 atoms, 100 k-points, bands at 3 k-points): 18 s on 4 vCPUs (AMD EPYC).", "r²SCAN+SOC single point with band energies, 2 runs (18 atoms, 75 k-points): 20 s (bands at 9 k-points) and 20 s (with a search for the band edges over many further k-points) on 16 vCPUs (AMD EPYC).", "Together these used 24 vCPU-minutes."]}}